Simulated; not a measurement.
{"material": "amorphous La₈₉Al₁₁ oxide", "nominal_atomic_percent": {"Al": 4.4, "La": 35.6, "O": 60.0}, "how_its_cells_were_made": "The learned potential PET-MAD-S 1.6 cooled 6 melts of about 100 atoms (starting temperature 3600 to 4100 K) at 80 to 270 K/ps, with its pressure corrected to DFT's, to 45% of their starting temperature, and then to 300 K in a few ps. VASP, in r²SCAN+rVV10 without spin, then relaxed each glass's atoms and volume at 0 K. Springs kept the hot anions from pairing. So fast a quench leaves more disorder than a real glass has, and the composition may really crystallise or unmix.", "cell": "Number 5 of 6. One cell's values scatter about the glass's.", "atoms_in_the_cell": {"Al": 4, "La": 36, "O": 60}, "structure": {"method": "A learned potential's quench, last relaxed in r²SCAN+rVV10 by our DFT code.", "cubic_cell_side_angstrom": 12.035, "positions_angstrom": {"Al": [[6.48, 5.89, 6.06], [7.65, 4.24, 9.91], [4.68, 7.34, 7.85], [9.01, 9.97, 3.38]], "La": [[8.72, 7.68, 0.13], [11.0, 10.92, 8.61], [2.77, 9.57, 10.79], [2.09, 9.46, 7.08], [5.98, 8.72, 4.88], [12.03, 4.82, 3.11], [0.35, 5.6, 7.86], [7.99, 1.24, 9.45], [10.76, 8.3, 5.82], [3.24, 7.52, 1.87], [5.78, 5.03, 2.2], [8.71, 3.72, 0.72], [11.29, 2.38, 9.68], [2.46, 4.3, 11.43], [8.72, 5.69, 3.89], [9.23, 11.73, 0.57], [8.52, 7.8, 8.61], [5.45, 6.83, 10.79], [5.47, 1.58, 11.99], [9.87, 1.82, 3.56], [0.53, 1.61, 1.12], [6.62, 1.42, 3.36], [11.96, 8.28, 2.23], [5.7, 10.51, 9.53], [8.2, 11.5, 6.13], [3.64, 11.19, 3.22], [2.81, 5.93, 5.32], [1.05, 2.37, 6.43], [2.63, 0.88, 9.55], [0.42, 11.3, 4.17], [4.52, 0.2, 6.47], [11.91, 7.53, 10.61], [6.09, 9.99, 0.91], [4.49, 3.77, 8.08], [9.1, 3.31, 6.69], [3.15, 2.91, 3.25]], "O": [[8.52, 9.55, 1.69], [11.98, 10.2, 6.4], [8.13, 5.36, 6.22], [3.93, 2.73, 10.35], [9.24, 9.76, 7.48], [3.88, 7.91, 6.38], [9.48, 0.86, 7.84], [0.96, 7.34, 6.34], [1.17, 2.22, 10.99], [6.02, 11.0, 5.16], [4.93, 9.05, 2.81], [8.1, 1.53, 1.22], [1.67, 3.65, 1.5], [3.2, 1.85, 7.51], [10.85, 7.0, 0.56], [4.19, 5.78, 0.38], [5.08, 2.83, 1.87], [1.81, 9.73, 2.75], [10.19, 3.96, 4.63], [7.07, 3.4, 8.47], [5.01, 5.01, 6.22], [6.5, 6.45, 4.36], [4.43, 5.93, 8.9], [10.5, 7.01, 7.91], [3.6, 11.02, 8.34], [8.1, 1.73, 5.33], [7.72, 3.64, 2.96], [10.74, 9.73, 3.7], [0.81, 5.37, 10.15], [2.68, 11.09, 5.41], [1.51, 8.2, 0.14], [8.58, 11.67, 3.58], [3.86, 5.39, 3.31], [4.51, 1.36, 4.38], [2.25, 4.49, 7.18], [11.01, 0.15, 1.99], [6.95, 8.75, 10.78], [6.79, 3.51, 11.3], [1.49, 3.91, 4.59], [11.38, 3.49, 7.59], [6.36, 7.34, 7.2], [2.02, 0.83, 2.7], [10.18, 0.41, 10.6], [5.47, 11.95, 1.81], [4.44, 8.64, 0.05], [10.8, 3.17, 1.73], [4.08, 11.58, 11.1], [9.93, 8.71, 10.35], [1.39, 6.71, 3.01], [7.74, 5.99, 10.15], [8.3, 9.04, 4.7], [0.51, 0.8, 8.46], [11.64, 1.25, 4.92], [10.73, 6.83, 3.8], [6.58, 11.97, 7.97], [9.23, 3.44, 10.19], [7.84, 5.97, 1.4], [4.37, 8.48, 9.18], [0.91, 9.46, 9.33], [7.01, 11.83, 11.11]]}}, "density": {"method": "The volume that VASP's r²SCAN+rVV10 gave after the learned potential's quench.", "known_error": "It was 4% from the measured density (root mean square) in 45 oxide glasses and dense films.", "g_per_cm3": 5.78}, "thermal_conductivity": {"method": "Calculated by the harmonic theory of Allen and Feldman, in r²SCAN+rVV10 without spin, by our plane-wave PAW DFT code. That relaxed the cell's atoms again at its volume, to 0.003 eV/Å, and found its force constants by perturbation theory, at 500 eV and Γ. They were interpolated to 4×4×4 wavevectors, with the long-ranged forces of the Born charges. A mode's diffusivity sums its couplings to the others by the heat flux, and we gave that sum's delta function a Gaussian's standard deviation of 0.81 meV, which is four spacings of the lower half of the modes. The modes have Bose–Einstein statistics, and the structure is frozen at every temperature. Anharmonicity, the long free paths of sound waves, any electrons' heat and a film's interfaces are left out.", "known_error": "It usually reads low, and it failed its check on films. For about 55 bulk oxide glasses at room temperature, it gave a median 0.8 of the measured value, and 0.65 to 1.1 for eight in ten. About a quarter of those were measured as diffusivities, which we multiplied by our own heat capacities. For 19 oxide and nitride films the median was 0.8 too, but that range was 0.5 to 1.6, and it predicted the changes between one laboratory's films no better than assuming none. In–Zn and In–Ga–Zn oxides read 0.45 to 0.75, and no oxide of Hf or Zr could be checked. Other temperatures are nearly unchecked, and the cold values can be much lower still, as Si₃N₄'s was at 100 K.", "at_300_k_w_per_m_k": 0.671, "along_x_y_and_z_at_300_k_w_per_m_k": [0.707, 0.673, 0.634], "by_temperature_w_per_m_k": {"100 K": 0.405, "150 K": 0.523, "200 K": 0.596, "250 K": 0.642, "300 K": 0.671, "400 K": 0.706, "500 K": 0.724, "600 K": 0.734}}, "dielectric_response": {"method": "Perturbation theory in r²SCAN+rVV10 by our DFT code, on a shifted 2×2×2 mesh, with the ions' part from the harmonic modes at Γ. One soft mode can dominate that part in a cell.", "known_error": "These weren't themselves checked against measurements. In 356 oxide cells both constants were a median 2% above those of a method in VASP, whose static constant erred by about 25% against measured oxides. That one was 1.6 to 1.8 times too high for five of nine films with much La or Zr, and only 0.4 to 0.6 of the four highest measured constants, those of Nb₂O₅, SrTa₂O₆, LaLuO₃ and a bismuth borate.", "electronic_dielectric_constant": 4.04, "static_dielectric_constant": 21.7, "mean_born_charges_e": {"Al": 2.64, "La": 3.98, "O": -2.56}}, "notes_on_the_results": {"remarks": ["1 of the 6 melts showed Bragg peaks at first, and ended amorphous only when cooled again, faster."]}, "run_times": ["r²SCAN+rVV10 relaxation, perturbation theory with a field and Allen–Feldman sums in our DFT code (100 atoms): 758 s on 16 vCPUs (AMD EPYC)."]}